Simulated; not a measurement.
{"formula": "CaGeS2", "space_group": "Pmn2_1", "property": "Bader charges", "method": {"name": "r²SCAN, with Bader's analysis of the density", "program": "our DFT code", "known_error": "In our tests on over 100 crystals, our DFT code's and VASP's mean charges of an element differed by 0.01 e in the median, and by about 0.3 e at most, in perchlorates, where our DFT code's match a calculation with all the electrons."}, "notes": ["Sites are numbered by element in the order of the structure's list, and are given only where an element's atoms differ by 0.05 e or more.", "A Bader charge is not an oxidation state: in a salt it's usually smaller, and in an alloy it also counts how the atoms share the space.", "Our own script averages the atoms' charges, and gives any maximum of the density on a bond between two like atoms of a non-metal or metalloid to those atoms.", "The remaining notes are on the crystal's structure and ground state.", "The gap in r²SCAN is typically 20 to 30% too narrow, by our tests."], "structure": {"cell": {"a": 3.887, "b": 11.238, "c": 4.052}, "sites": [["Ca", "2a", 0, 0.1291, 0], ["Ge", "2a", 0, 0.6233, 0.017], ["S", "2a", 0, 0.3813, 0.91], ["S", "2a", 0, 0.873, 0.0028]], "relaxed_in": "r²SCAN", "starting_structure": "a calculated one from the Open Quantum Materials Database"}, "values": {"mean_charges_e": {"Ca": 1.51, "Ge": 0.88, "S": -1.19}, "charges_of_unlike_sites_e": {"S1": -0.97, "S2": -1.41}, "mean_basin_volumes_Å3": {"Ca": 13.2, "Ge": 18.2, "S": 28.6}}, "ground_state": {"method": "r²SCAN", "program": "our DFT code", "energy_above_hull_meV_per_atom": 121, "magnetic_order": "none"}, "run_times": {"this_property": ["Our DFT code, r²SCAN single point with Bader charges (8 atoms, 240 k-points): 16 s on 4 vCPUs (AMD EPYC)."]}}